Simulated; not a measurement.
{"formula": "Tb4RhCd", "space_group": "F-43m", "property": "orbital make-up of the electronic states", "method": {"name": "r²SCAN, with Löwdin's projections of the states", "program": "our DFT code", "known_error": "In our tests on 61 crystals, our DFT code and VASP agreed within 0.05 eV on a centre and 1 point on a share nine times in ten, but another choice of orbitals often changes a share by 10 to 60% of itself, and typically moves a centre by 0.1 eV, or by 0.3 for an early metal's d and 0.7 for a metal's p."}, "notes": ["Our DFT code projects the states on free atoms' orbitals, made orthogonal by Löwdin's method, and our own script averages over energy, so counts and shares are approximate.", "A shell's centre is the mean energy of the middle 80% of its filled states, over all its element's atoms, and its marks are the means around their 10% and 90% points. Its count includes its share of the bonds, so a formally empty shell has one too.", "In our tests against measurement (in arXiv:1505.05245 and arXiv:2007.11150), r²SCAN put the d states of Zn and Cd 1.6 to 3.2 eV too high.", "Energies are from the Fermi level, and states are counted down to −12 eV, or −17 for Tb 5d and Cd 4d. A shell may have gaps between its marks, so its centre is a mean and needn't be a level. Weight in a distant band can pull a mark far out, and the centre too.", "Densities of states are of both spins, and are converged to about 5%, except beside narrow peaks and in dips. Those at the Fermi level are averaged over about 0.1 eV, so beside a steep edge they take in its tail.", "The rest of the states lies in shells that aren't named, such as most elements' outer s, or in no orbital, as between the atoms. Most metals' empty p shells aren't projected on, so their neighbours' counts and shares take in part of that weight.", "The d shell of Tb is wide enough to take in part of the neighbours' states, so its weight in the filled states and at the Fermi level can be too high.", "The remaining notes are on the crystal's structure and ground state.", "Tb is calculated as trivalent, with its 4f electrons held in the core, so their moment and levels are left out. Its PAW file is pslibrary's, regenerated with an added f projector that was set by agreement with VASP."], "values": {"filled_shells": {"Tb 5d": {"electrons_per_atom": 2.2, "centre_eV": -1.51, "lower_mark_eV": -3.4, "upper_mark_eV": -0.2}, "Rh 4d": {"electrons_per_atom": 8.4, "centre_eV": -2.75, "lower_mark_eV": -3.3, "upper_mark_eV": -1.9}, "Cd 4d": {"electrons_per_atom": 9.9, "centre_eV": -8.83, "lower_mark_eV": -9.2, "upper_mark_eV": -8.5}}, "states_at_the_fermi_level_per_eV_per_atom": 0.7, "mean_states_per_eV_per_atom_in_ranges_from_the_fermi_level": {"−1.5 to 0 eV": 0.71, "−0.3 to 0 eV": 0.88, "0 to 0.3 eV": 0.67, "0 to 1.5 eV": 0.9}, "shares_at_the_fermi_level_percent": {"Tb 5d": 79, "Rh 4d": 4, "the rest": 17}, "states_at_the_fermi_level_per_eV_per_atom_of_its_element": {"Tb 5d": 0.83, "Rh 4d": 0.15, "Cd 4d": 0.014}}, "structure": {"cell": {"a": 13.58}, "sites": [["Tb", "16e", 0.0992, 0.0992, 0.0992], ["Tb", "24f", 0.3132, 0, 0], ["Tb", "24g", 0.5603, 0.25, 0.25], ["Rh", "16e", 0.8922, 0.8922, 0.8922], ["Cd", "16e", 0.3303, 0.3303, 0.3303]], "relaxed_in": "r²SCAN", "starting_structure": "a calculated one from the Materials Project"}, "ground_state": {"method": "r²SCAN", "program": "our DFT code", "energy_above_hull_meV_per_atom": 0, "magnetic_order_without_4f_moments": "none"}, "notes_on_the_results": {"notes": ["Within 1.5 eV of the Fermi level the density of states, per eV and atom and averaged over about 0.1 eV, is highest (1.35) at +0.75 eV. It stays above half of that from +0.43 to +1.23 eV. Within 1.5 eV of the Fermi level it is lowest (0.36) at −1.20 eV."]}, "run_times": {"this_property": ["Our DFT code, r²SCAN single point with density of states (24 atoms, 5×5×5 k-mesh, 9×9×9 k-mesh for the density of states): 1.8 min on 16 vCPUs (AMD EPYC)."]}}